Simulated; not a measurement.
{"formula": "CuMoTeO6", "space_group": "P2_12_12", "property": "magnetic ground state among collinear orders", "method": {"name": "r²SCAN+rVV10", "program": "dft", "known_error": "On insulators without a U in our tests, it told rightly whether a magnet has a net moment or is an antiferromagnet in 124 of 135, missed measured ordered moments by 0.4 μB on average, and gave an order to 9 of 22 that really have none. Its competing phases and elements may have used one too. Put on one zero, their energies agreed within 0.13 meV per atom in nine of ten, but about one magnetic run in fifty ended in another state."}, "notes": ["The moments are spins alone, and a site's is that within a sphere whose radius is about 0.4 of its atom's shortest bond.", "A label such as O2 counts that element's sites, in the structure's order.", "The values with spin–orbit coupling rest on a further run, with no atom moved and the spins started along c. All the others leave it out.", "r²SCAN binds monovalent Cu in oxides too weakly against divalent Cu and the metal, by about 0.1 eV for each Cu atom in our test against measurement. So it makes Cu₂O unstable against CuO and Cu, though the real one is stable.", "Without a U, the gap in r²SCAN+rVV10 of a compound with moments on an open d shell can be several times too narrow."], "caution": "Some of these results are doubtful; see the notes after them.", "values": {"magnetic_order": "ferromagnetic", "kind_of_order_is_decided_in_this_method": false, "net_moment_μB_per_formula_unit": 1.0, "magnetisation_T": 0.1, "site_moments_μB": {"Cu": 0.7, "O2": 0.05, "O3": 0.07}, "with_spin_orbit": {"sizes_of_spin_moments_μB": {"Cu": 0.7}, "net_spin_moment_μB_per_formula_unit": 1.0}, "without_it_on_the_same_k_points": {"sizes_of_spin_moments_μB": {"Cu": 0.7}, "net_spin_moment_μB_per_formula_unit": 1.0}, "list_of_orders": [{"order": "spins opposed in none of the Cu–Cu pairs at 3.68 Å, none at 4.90 Å and all at 8.71 Å", "energy_meV_per_magnetic_atom": 0.0}, {"order": "parallel spins", "energy_meV_per_magnetic_atom": 0}, {"order": "spins opposed in half of the Cu–Cu pairs at 3.68 Å, none at 4.90 Å and all at 8.71 Å", "energy_meV_per_magnetic_atom": 3.9}, {"order": "spins opposed in half of the Cu–Cu pairs at 3.68 Å, none at 4.90 Å and none at 8.71 Å", "energy_meV_per_magnetic_atom": 4.0}, {"order": "spins opposed in all of the Cu–Cu pairs at 3.68 Å, none at 4.90 Å and all at 8.71 Å", "energy_meV_per_magnetic_atom": 7.2}]}, "structure": {"cell": {"a": 4.898, "b": 5.393, "c": 8.705}, "sites": [["Cu", "2a", 0, 0, 0.0295], ["Mo", "2b", 0, 0.5, 0.6969], ["Te", "2b", 0, 0.5, 0.2479], ["O", "4c", 0.1412, 0.2858, 0.5762], ["O", "4c", 0.2147, 0.1632, 0.2017], ["O", "4c", 0.2502, 0.1563, 0.8874]], "relaxed_in": "r²SCAN+rVV10", "starting_structure": "a calculated one from the Open Quantum Materials Database"}, "ground_state": {"method": "r²SCAN+rVV10", "program": "dft", "energy_above_hull_meV_per_atom": 25}, "notes_on_the_results": {"notes": ["By their coarse meshes of k-points, the list's energies can be several meV off.", "The magnetic order is undecided, since the lowest states are too close to rank with confidence. One of them has opposed spins and no net moment, and the values are for another.", "This is the lowest state found from 11 collinear starts. The list's distances and energies, per Cu, are from rougher runs with fewer k-points, on the structure relaxed from parallel spins. With the full k-points, and relaxed only where that promised a gain, the best other state lies within 0.1 meV per Cu of it. In the rougher runs, an opposed order at +3.9 meV per Cu has a gap in r²SCAN+rVV10 that is 0.17 eV wider than parallel spins'. The list leaves out further states, from +4.8 up."]}}